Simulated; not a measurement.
{"formula": "LaCd3P3", "space_group": "P6_3/mmc", "property": "orbital make-up of the electronic states", "method": {"name": "r²SCAN, with Löwdin's projections of the states", "program": "our DFT code", "known_error": "In our tests on 61 crystals, our DFT code and VASP agreed within 0.05 eV on a centre and 1 point on a share nine times in ten, but another choice of orbitals often changes a share by 10 to 60% of itself, and typically moves a centre by 0.1 eV, or by 0.3 for an early metal's d and 0.7 for a metal's p."}, "notes": ["Our DFT code projects the states on free atoms' orbitals, made orthogonal by Löwdin's method, and our own script averages over energy, so counts and shares are approximate.", "A shell's centre is the mean energy of the middle 80% of its filled states, over all its element's atoms, and its marks are the means around their 10% and 90% points. Its count includes its share of the bonds, so a formally empty shell has one too.", "In our tests against measurement (in arXiv:1505.05245 and arXiv:2007.11150), r²SCAN put the d states of Zn and Cd 1.6 to 3.2 eV too high.", "The shares of the highest filled and the lowest empty state are means over any states that are degenerate with them. Those within 0.3 eV can differ, since a flatter band nearby can outweigh that state.", "The rest of the states lies in shells that aren't named, such as most elements' outer s, or in no orbital, as between the atoms. Most metals' empty p shells aren't projected on, so their neighbours' counts and shares take in part of that weight.", "The d shell of La is wide enough to take in part of the neighbours' states, so its weight in the filled states can be too high.", "The f shell of La is empty in the free atom, so its count is mixed in from other states, and its weight in the filled states depends much on the projection.", "r²SCAN puts the empty f levels of La too low, so their share of the lowest empty states can be too high."], "structure": {"cell": {"a": 4.313, "c": 21.2}, "sites": [["La", "2a", 0, 0, 0], ["Cd", "2c", "1/3", "2/3", 0.25], ["Cd", "4f", "1/3", "2/3", 0.6277], ["P", "2d", "1/3", "2/3", 0.75], ["P", "4f", "1/3", "2/3", 0.0795]], "relaxed_in": "r²SCAN", "starting_structure": "a calculated one, made by putting other elements into a structure from the Materials Project or the Crystallography Open Database and relaxing it with the learned potential PET-OMat"}, "values": {"filled_shells": {"La 5d": {"electrons_per_atom": 2.0, "centre_eV": null, "lower_mark_eV": null, "upper_mark_eV": -1.6}, "La 4f": {"electrons_per_atom": 0.2, "centre_eV": -1.8, "lower_mark_eV": -5.1, "upper_mark_eV": -0.8}, "Cd 4d": {"electrons_per_atom": 10.0, "centre_eV": -8.9, "lower_mark_eV": -9.5, "upper_mark_eV": -8.3}, "P 3p": {"electrons_per_atom": 4.4, "centre_eV": -2.55, "lower_mark_eV": -5.2, "upper_mark_eV": -1.1}}, "shares_within_0.3_eV_of_the_valence_band_top_percent": {"P 3p": 84, "Cd 4d": 7, "La 4f": 1, "La 5d": 1, "the rest": 6}, "shares_within_0.3_eV_of_the_conduction_band_bottom_percent": {"La 5d": 59, "P 3p": 16, "La 4f": 5, "Cd 4d": 1, "the rest": 18}, "shares_of_the_highest_filled_state_percent": {"P 3p": 86, "Cd 4d": 7, "La 4f": 2, "the rest": 5}, "shares_of_the_lowest_empty_state_percent": {"La 5d": 66, "P 3p": 14, "Cd 4d": 1, "the rest": 18}}, "ground_state": {"method": "r²SCAN", "program": "our DFT code", "energy_above_hull_meV_per_atom": 0, "magnetic_order": "none"}, "notes_on_the_results": {"notes": ["Part of La 5d lies far down, among the s bands, which pull its lower mark down to −9.9 eV, and can pull its centre too, which comes out at −3.56 eV, so neither is given as a value.", "Energies are from the valence-band top, and states are counted down to −12 eV, or −17 for La 5d, Cd 4d and P 3p. A shell may have gaps between its marks, so its centre is a mean and needn't be a level. Weight in a distant band can pull a mark far out, and the centre too.", "The remaining notes are on the crystal's structure and ground state.", "At its size, the gap in r²SCAN is typically 20 to 40% too narrow, by our tests, and can be under half the real one."]}, "run_times": {"this_property": ["Our DFT code, r²SCAN single point with density of states (14 atoms, 192 k-points, 675-point k-mesh for the density of states): 14 s on 16 vCPUs (Intel Xeon)."]}}